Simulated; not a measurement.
{"formula": "Na3LaCe2S6", "space_group": "C2/m", "property": "effective masses", "method": {"name": "r²SCAN+rVV10 without spin–orbit coupling or phonons, as the bare bands' conductivity masses, averaged over each edge's carriers at 300 K", "program": "The DFT code and BoltzTraP2 26.3.1", "known_error": "We have no test on magnets or on bands as narrow as its holes', whose masses depend strongly on the functional, and whose real carriers often hop as small polarons."}, "notes": ["A carrier's mass is the harmonic mean over directions.", "The distance to the next band is the least at one k-point, among the states within 0.1 eV of the edge.", "A density-of-states mass is that of one band with both spins which would hold as many carriers.", "The moments are held in their order, which a real crystal may have lost at 300 K. Another order, even of nearly the same energy, can halve or double a heavy mass.", "Values are capped at 50 mₑ. A heavier mass is only rough, and the interpolation's noise can make it far too light.", "Coordinates of k are in the reciprocal axes of the conventional cell.", "The remaining notes are on the crystal's structure and ground state.", "r²SCAN leaves the 4f electron of trivalent Ce at the Fermi level, which can make an insulator a metal. A partly filled 4f shell has several states in r²SCAN, and a calculation can end in one that is up to 0.1 eV per atom above the lowest.", "Beside the open 4f shell of trivalent Ce, Eu or Yb, the gap in r²SCAN+rVV10 usually opens at the 4f levels, and was 4 to 8 times too narrow in our tests on five oxides.", "r²SCAN+rVV10 can choose the wrong magnetic order, or give one to a crystal that really has none."], "caution": "Some of these results are doubtful; see the notes after them.", "values": {"electron_mass_mₑ": 1.4, "electron_masses_by_direction_mₑ": {"normal to the ab plane": 1.1, "along a": 1.7, "along b": 1.7}, "electron_density_of_states_mass_mₑ": 1.6, "effective_density_of_conduction_states_at_300_K_per_cm3": 5.1e+19, "conduction_bottom_at": "zone-boundary point k = (0, 1, 0)", "distance_to_the_next_conduction_band_of_its_spin_eV": 0.05, "distance_to_the_conduction_bottom_of_the_other_spin_eV": 0.13, "hole_mass_mₑ": 44, "hole_masses_by_direction_mₑ": {"along b": 30, "along a": 30, "normal to the ab plane": "over 50"}, "hole_density_of_states_mass_mₑ": 14, "effective_density_of_valence_states_at_300_K_per_cm3": 1.3e+21, "valence_top_at": "zone-boundary point k = (0, 0, 0.5)", "distance_to_the_next_valence_band_of_its_spin_eV": 0.0, "distance_to_the_valence_top_of_the_other_spin_eV": 2.07}, "structure": {"cell": {"a": 7.224, "b": 12.513, "c": 6.979, "beta": 110.18}, "sites": [["Na", "2a", 0, 0, 0], ["Na", "4g", 0, 0.3327, 0], ["La", "2d", 0, 0.5, 0.5], ["Ce", "4h", 0, 0.1666, 0.5], ["S", "4i", 0.2432, 0, 0.7384], ["S", "8j", 0.2474, 0.3319, 0.7376]], "relaxed_in": "r²SCAN+rVV10", "starting_structure": "a calculated one from the Alexandria database"}, "ground_state": {"method": "r²SCAN+rVV10", "program": "dft", "energy_above_hull_meV_per_atom": 0, "magnetic_order": "ferromagnetic", "kind_of_order_is_decided_in_this_method": false}, "notes_on_the_results": {"notes": ["Holes, whose edge lies at the zone-boundary point k = (0, 0, 0.5): 29.7 mₑ along b, 29.9 along a and 580 normal to the ab plane, with a harmonic mean of 43.6. Their density-of-states mass, that of one band with both spins which would hold as many carriers as all their valleys do, is 13.9 mₑ. At the edge's own wavevector, the next band of its spin lies 0.12 eV lower. Among the states within 0.1 eV of the edge, that vertical distance falls to zero. The other spin's edge lies about 2.07 eV lower.", "The gap of these bands, 0.74 eV, is well under HSE06's, 2.85, so their edges may be other states than the real ones, or have other shapes.", "The conduction band may be cerium's 4f, which r²SCAN misplaces.", "The remaining notes are on the crystal's structure and ground state.", "The magnetic order is undecided, since the lowest states are too close to rank with confidence.", "The gap depends on the order: in r²SCAN+rVV10 and on the same k-points, another state, with opposed spins and no net moment, has a gap that is 0.12 eV wider."]}, "run_times": {"this_property": ["r²SCAN+rVV10 single point with band energies, 6 runs (12 atoms, 150 k-points, spin-polarised): from 25 s (bands at 1 k-point) to 2.1 min (bands at 266 k-points) on 16 vCPUs, summing to 6.3 min.", "BoltzTraP2, band interpolation and Boltzmann transport (12 atoms, 13 bands, 563 irreducible k-points): 7 s on 4 vCPUs (Intel Xeon).", "Together these used 1.7 vCPU-hours."]}}